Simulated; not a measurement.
{"formula": "Cs2LiCl3", "space_group": "C2/c", "property": "electric field gradients and quadrupole couplings", "method": {"name": "r²SCAN+rVV10", "program": "dft", "known_error": "In our tests on 74 crystals, 83 quadrupole couplings of various elements lay typically 10% from the measured ones, and within 25% four times in five, though small ones can be far off."}, "notes": ["The gradients are for atoms at rest. Vzz is the tensor's principal value of largest size. A coupling is the size of eQVzz/h, for the isotope's tabulated quadrupole moment Q (Stone, IAEA, INDC(NDS)-0833, 2021). A site's number counts its element's sites in the structure's order.", "The remaining notes are on the crystal's structure and ground state.", "The gap of a halide in r²SCAN+rVV10 is typically 25 to 35% too narrow, by our tests."], "caution": "Some of these results are doubtful; see the notes after them.", "structure": {"cell": {"a": 7.016, "b": 13.767, "c": 16.191, "beta": 93.06}, "sites": [["Cs", "8f", 0.2153, 0.1928, 0.3427], ["Cs", "8f", 0.2531, 0.1077, 0.9281], ["Li", "8f", 0.2372, 0.4891, 0.3337], ["Cl", "4e", 0, 0.4084, 0.25], ["Cl", "4e", 0, 0.978, 0.25], ["Cl", "8f", 0.2033, 0.3446, 0.863], ["Cl", "8f", 0.2367, 0.1006, 0.5421]], "relaxed_in": "r²SCAN+rVV10", "starting_structure": "a calculated one from the Alexandria database"}, "values": {"sites": {"Cs1": {"Vzz_1e21_V_per_m2": -4.47, "asymmetry": 0.52, "isotope": "133Cs", "quadrupole_coupling_size_MHz": 0.37, "highest_NQR_line_MHz": 0.077}, "Cs2": {"Vzz_1e21_V_per_m2": -6.32, "asymmetry": 0.94, "isotope": "133Cs", "quadrupole_coupling_size_MHz": 0.524, "highest_NQR_line_MHz": 0.102}, "Li": {"Vzz_1e21_V_per_m2": 0.058, "asymmetry": 0.24, "isotope": "7Li", "quadrupole_coupling_size_MHz": 0.056, "highest_NQR_line_MHz": 0.029}, "Cl1": {"Vzz_1e21_V_per_m2": -2.57, "asymmetry": 0.08, "Vzz_axis": "at 79° to its shortest bond (to Li)", "isotope": "35Cl", "quadrupole_coupling_size_MHz": 5.08, "highest_NQR_line_MHz": 2.54}, "Cl2": {"Vzz_1e21_V_per_m2": 2.57, "asymmetry": 0.07, "Vzz_axis": "at 15° to its shortest bond (to Li)", "isotope": "35Cl", "quadrupole_coupling_size_MHz": 5.08, "highest_NQR_line_MHz": 2.54}, "Cl3": {"Vzz_1e21_V_per_m2": 1.6, "asymmetry": 0.56, "Vzz_axis": "at 14° to its shortest bond (to Li)", "isotope": "35Cl", "quadrupole_coupling_size_MHz": 3.16, "highest_NQR_line_MHz": 1.66}, "Cl4": {"Vzz_1e21_V_per_m2": 1.62, "asymmetry": 0.59, "Vzz_axis": "towards a neighbouring Li", "isotope": "35Cl", "quadrupole_coupling_size_MHz": 3.21, "highest_NQR_line_MHz": 1.69}}}, "ground_state": {"method": "r²SCAN+rVV10", "program": "dft", "energy_above_hull_meV_per_atom": 9, "magnetic_order": "none"}, "notes_on_the_results": {"notes": ["By Löwdin's projections, Cl1's p orbital along the axis of Vzz holds 1.87 electrons, and the two across it 1.87 each on average; Cl2's p orbital along the axis of Vzz holds 1.89 electrons, and the two across it 1.87 each on average; Cl4's p orbital along the axis of Vzz holds 1.86 electrons, and the two across it 1.85 each on average. These counts move charge from anions to cations, so they compare only between sites with like neighbours, and to about 0.03 electron. In our tests an imbalance of under 0.2 electron followed the gradient poorly.", "Where the asymmetry is near 1, Vzz's sign and axis say little."]}, "run_times": {"this_property": ["r²SCAN+rVV10 single point with electric field gradients (24 atoms, 75 k-points): 23 s on 16 vCPUs (AMD EPYC).", "r²SCAN+rVV10 single point (24 atoms, 75 k-points): 45 s on 16 vCPUs (Intel Xeon).", "Together these used 18 vCPU-minutes."]}}